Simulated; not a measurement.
{"material": "HfO2 with N on 1.56% of the anion sites and H on 1.56% of the anion sites, stress-free", "wanted": "its permittivity, stiffness and piezoelectric constants", "series": ["Fluorite oxides with 1 N on anion sites and 1 H on anion sites, in a cell of 32 formula units, stress-free: the host changes", "HfO2 with 1 N on anion sites and 1 X on anion sites, in a cell of 32 formula units, stress-free: the element X changes", "HfO2 with n N on anion sites and n H on anion sites, in a cell of 32 formula units, stress-free: the number n changes"], "method": "Plane-wave PAW DFT in our DFT code, at 0 K, in a neutral periodic cell of 32 formula units, Hf32O62NH, with a smooth cutoff centred at 570 eV (510 in HSE06). Structures were searched with the learned potential PET-MAD, and relaxed on the forces of r²SCAN+rVV10. Vacancies and guest anions are on the lowest sites that a search of each stress-free phase found. The search for the tetragonal phase leans against forms in which Hf and Zr lose their eighth bond, so such a form can lie lower. The cell's edges are relaxed and its angles held, but for the monoclinic one. Values in r²SCAN, PBEsol, LDA and HSE06 are each relaxed again in that functional, on its own lattice. Gaps are between the last filled and the first empty level on four k-points that include Γ, after a search for lower electronic states. Optical permittivities and Born charges are by perturbation theory, on k-points that our DFT code refines. The ions' harmonic response, the stiffness and the Berry phases are by finite differences on the k-point (¼, ¼, ¼), and in HSE06 on those four points.", "definitions": "Permittivities are relative and at fixed strain, stiffnesses are at fixed field, and piezoelectric constants are the proper ones. All are those of one domain, with no part from moving walls, hopping defects or a change of phase. Axes 1, 2 and 3 are x, y and z, which lie along or near each cell's a, b and c. In the polar phase a is the long axis, and c points along the polarisation as counted from the fluorite structure. The tetragonal phase has a cell like the fluorite's, and its fourfold axis is that of its largest shift, which is usually a. d33f is along c, with the plane across it clamped. A mean is a third of the trace. The effective polar frequency is that at which one vibration with all the Born charges' strength would give the ions' part of the permittivity. The shifts are means along axis 3, for a field or a strain along it, and linearity is tested only there. Coordinations are Hoppe's effective ones.", "known_errors": ["Mean errors of r²SCAN+rVV10 against measurements at room temperature, with marks that were set beforehand: monoclinic and polar fluorites' static permittivity, 17% on 4 values (mark 25%); bulk yttria-stabilised zirconia's static permittivity, 21% on 4 values (mark 20%) and 44% on 1 change with doping, which misses; doped tetragonal and cubic films' static permittivity, 41% on 6 values (mark 25%), which misses; yttria-stabilised zirconia's optical permittivity, 9% on 1 value (mark 10%).", "For HfO2 and its alloys alone, the sizes were off by these amounts: static permittivity −31 to +145% (8 values).", "For ZrO2 and its alloys alone, the sizes were off by these amounts: static permittivity −11 to +27% (6 values); optical permittivity +9% (1 value).", "Laboratories differ by up to about half on these permittivities. Stiffnesses, piezoelectric constants, strained films and uncompensated vacancies weren't checked against measurements.", "Against denser k-meshes, in one or two doped cells, the semilocal permittivities, stiffnesses and e33 moved by 0.2% at most, and the shears' e by under 2%, but the one k-point splits tetragonal HfO2's two equal principal values by up to 6%.", "In 16 polar cells VASP, along our DFT code's patterns of shifts, differed on average by 2.9% in the ions' part of ε33, 3.7% in e33 and 0.6% in C33.", "In 3 doped hafnias, the standard deviation between two or three quasi-random arrangements was 0 to 2% in the monoclinic phase's mean static permittivity, 1 to 5% in the polar one's, 18 to 39% in the tetragonal one's and 7 to 43% in e33.", "In 5 doped zirconias, the standard deviation between two or three quasi-random arrangements was 0 to 1% in the monoclinic phase's mean static permittivity, 1 to 10% in the polar one's, 2 to 7% in the tetragonal one's and 3 to 32% in e33."], "doubts": ["Some of these results are doubtful; see the notes after them."], "phases": {"polar orthorhombic (Pca2₁)": {"mean_static_permittivity": {"r²SCAN+rVV10": 20.9, "r²SCAN": 21.6, "PBEsol": 22.2, "LDA": 21.1, "HSE06": 20.7}, "static_permittivity_11_22_33": {"r²SCAN+rVV10": [18.9, 22.2, 21.7], "r²SCAN": [19.4, 23.0, 22.4], "PBEsol": [20.1, 24.0, 22.6], "LDA": [19.1, 22.8, 21.3], "HSE06": [18.6, 21.9, 21.7]}, "mean_optical_permittivity": {"r²SCAN+rVV10": 4.79, "r²SCAN": 4.77, "PBEsol": 5.21, "LDA": 5.23, "HSE06": 4.48}, "e33_C_per_m2": {"r²SCAN+rVV10": -1.21, "r²SCAN": -1.08, "PBEsol": -1.16, "LDA": -1.3, "HSE06": -1.11}, "e31_C_per_m2": {"r²SCAN+rVV10": -1.49, "r²SCAN": -1.73, "PBEsol": -1.45, "LDA": -1.2, "HSE06": -1.75}, "e32_C_per_m2": {"r²SCAN+rVV10": -1.42, "r²SCAN": -1.42, "PBEsol": -1.36, "LDA": -1.33, "HSE06": -1.36}, "e15_C_per_m2": {"r²SCAN+rVV10": -0.22, "r²SCAN": -0.28, "PBEsol": -0.22, "LDA": -0.15, "HSE06": -0.29}, "e24_C_per_m2": {"r²SCAN+rVV10": 0.6, "r²SCAN": 0.59, "PBEsol": 0.64, "LDA": 0.66, "HSE06": 0.51}, "d33_pm_per_V": {"r²SCAN+rVV10": -1.6, "r²SCAN": -1.1, "PBEsol": -1.5, "LDA": -2.1, "HSE06": -1.2}, "d31_pm_per_V": {"r²SCAN+rVV10": -2.4, "r²SCAN": -3.4, "PBEsol": -2.4, "LDA": -1.4, "HSE06": -3.6}, "d32_pm_per_V": {"r²SCAN+rVV10": -2.0, "r²SCAN": -1.9, "PBEsol": -2.0, "LDA": -1.9, "HSE06": -1.6}, "d15_pm_per_V": {"r²SCAN+rVV10": -2.2, "r²SCAN": -3.0, "PBEsol": -2.3, "LDA": -1.5, "HSE06": -3.1}, "d24_pm_per_V": {"r²SCAN+rVV10": 6.2, "r²SCAN": 6.3, "PBEsol": 7.2, "LDA": 7.1, "HSE06": 5.3}, "d33f_pm_per_V": {"r²SCAN+rVV10": -2.94, "r²SCAN": -2.61, "PBEsol": -2.95, "LDA": -3.18, "HSE06": -2.64}, "C11_C22_C33_GPa": {"r²SCAN+rVV10": [414, 416, 411], "r²SCAN": [393, 414, 413], "PBEsol": [396, 396, 393], "LDA": [432, 416, 408], "HSE06": [387, 420, 419]}, "C23_C13_C12_GPa": {"r²SCAN+rVV10": [136, 122, 158], "r²SCAN": [135, 114, 148], "PBEsol": [133, 121, 154], "LDA": [142, 137, 172], "HSE06": [135, 110, 146]}, "C44_C55_C66_GPa": {"r²SCAN+rVV10": [96, 99, 138], "r²SCAN": [94, 93, 133], "PBEsol": [88, 92, 130], "LDA": [93, 101, 140], "HSE06": [96, 92, 132]}, "Hill_bulk_and_shear_moduli_GPa": {"r²SCAN+rVV10": [230, 120], "r²SCAN": [224, 117], "PBEsol": [222, 112], "LDA": [239, 119], "HSE06": [223, 118]}, "gap_eV": {"r²SCAN+rVV10": 4.43, "r²SCAN": 4.46, "PBEsol": 3.92, "LDA": 3.87, "HSE06": 5.44}, "lattice_constants_A": {"r²SCAN+rVV10": [5.228, 5.017, 5.05], "r²SCAN": [5.243, 5.029, 5.065], "PBEsol": [5.225, 5.017, 5.048], "LDA": [5.179, 4.977, 5.004], "HSE06": [5.241, 5.034, 5.067]}, "what_explains_them_in_r²SCAN+rVV10": {"volume_per_cation_site_A3": 33.12, "density_g_per_cm3": 10.528, "by_element": {"Hf": {"coordination": 6.8, "bond_A": 2.132, "bader_charge_e": 2.72, "mean_born_charge_e": 5.19, "shift_against_O_pm_per_MV_per_cm": 0.68, "shift_against_O_pm_per_percent_of_strain": -0.94}, "O": {"coordination": 3.4, "bond_A": 2.13, "bader_charge_e": -1.37, "mean_born_charge_e": -2.61}, "N": {"coordination": 4.0, "bond_A": 2.123, "bader_charge_e": -1.75, "mean_born_charge_e": -3.23, "shift_against_O_pm_per_MV_per_cm": 0.38, "shift_against_O_pm_per_percent_of_strain": -0.71}, "H": {"coordination": 2.8, "bond_A": 2.158, "bader_charge_e": -0.65, "mean_born_charge_e": -0.96, "shift_against_O_pm_per_MV_per_cm": -0.93, "shift_against_O_pm_per_percent_of_strain": -0.41}}, "largest_shear_stress_that_the_held_shape_leaves_GPa": 0.3, "anions'_mean_polar_shift_A": 0.285, "vacancies'_and_guest_anions'_sites": [{"what": "N", "bonded_sites": ["Hf", "Hf", "Hf", "Hf"]}, {"what": "H", "bonded_sites": ["Hf", "Hf", "Hf"]}], "effective_polar_frequency_per_cm": 317, "ions'_part_of_the_permittivity_33": {"linear": 17.0, "between fields of ±1 MV/cm": 17.0}, "with_the_ions_clamped": {"e33_C_per_m2": 0.62, "C33_GPa": 454}, "ions'_part_of_e33_C_per_m2": {"linear": -1.83, "between strains of ±0.5%": -1.83}}}, "tetragonal (P4₂/nmc)": {"mean_static_permittivity": {"r²SCAN+rVV10": 78.1, "r²SCAN": 114.7, "PBEsol": 83.7, "LDA": 55.2, "HSE06": 90.0}, "static_permittivity's_principal_values": {"r²SCAN+rVV10": [17.4, 105.3, 111.6], "r²SCAN": [17.9, 129.4, 196.7], "PBEsol": [18.6, 108.5, 124.1], "LDA": [18.7, 69.3, 77.5], "HSE06": [17.7, 114.4, 138.0]}, "mean_optical_permittivity": {"r²SCAN+rVV10": 4.84, "r²SCAN": 4.81, "PBEsol": 5.27, "LDA": 5.31, "HSE06": 4.53}, "Hill_bulk_and_shear_moduli_GPa": {"r²SCAN+rVV10": [207, 70]}, "gap_eV": {"r²SCAN+rVV10": 4.52, "r²SCAN": 4.56, "PBEsol": 4.0, "LDA": 3.88, "HSE06": 5.47}, "lattice_constants_A": {"r²SCAN+rVV10": [5.167, 5.047, 5.047], "r²SCAN": [5.193, 5.059, 5.059], "PBEsol": [5.158, 5.046, 5.046], "LDA": [5.094, 5.004, 5.004], "HSE06": [5.178, 5.059, 5.059]}, "share_of_Hf_and_Zr_with_eight_bonds_of_those_that_vacancies_allow": {"r²SCAN+rVV10": 1.0, "r²SCAN": 1.0, "PBEsol": 1.0, "LDA": 1.0, "HSE06": 1.0}, "what_explains_them_in_r²SCAN+rVV10": {"volume_per_cation_site_A3": 32.91, "density_g_per_cm3": 10.595, "by_element": {"Hf": {"coordination": 6.7, "bond_A": 2.14, "bader_charge_e": 2.73, "mean_born_charge_e": 5.27, "shift_against_O_pm_per_MV_per_cm": 4.02}, "O": {"coordination": 3.3, "bond_A": 2.141, "bader_charge_e": -1.37, "mean_born_charge_e": -2.65}, "N": {"coordination": 3.8, "bond_A": 2.119, "bader_charge_e": -1.76, "mean_born_charge_e": -3.33, "shift_against_O_pm_per_MV_per_cm": 3.45}, "H": {"coordination": 2.9, "bond_A": 2.132, "bader_charge_e": -0.63, "mean_born_charge_e": -0.95, "shift_against_O_pm_per_MV_per_cm": -6.87}}, "largest_shear_stress_that_the_held_shape_leaves_GPa": 0.5, "anions'_mean_tetragonal_shift_along_a_b_c_A": [0.26, 0.0, 0.0], "vacancies'_and_guest_anions'_sites": [{"what": "N", "bonded_sites": ["Hf", "Hf", "Hf", "Hf"]}, {"what": "H", "bonded_sites": ["Hf", "Hf", "Hf", "Hf"]}], "effective_polar_frequency_per_cm": 150, "ions'_part_of_the_permittivity_33": {"linear": 103.4, "between fields of ±1 MV/cm": 98.7}}}, "monoclinic (P2₁/c)": {"mean_static_permittivity": {"r²SCAN+rVV10": 17.2, "r²SCAN": 17.6, "PBEsol": 18.2, "LDA": 17.4, "HSE06": 16.9}, "static_permittivity's_principal_values": {"r²SCAN+rVV10": [14.4, 18.0, 19.3], "r²SCAN": [14.8, 18.3, 19.6], "PBEsol": [15.2, 18.9, 20.4], "LDA": [14.4, 18.1, 19.6], "HSE06": [14.5, 17.5, 18.8]}, "mean_optical_permittivity": {"r²SCAN+rVV10": 4.63, "r²SCAN": 4.6, "PBEsol": 5.01, "LDA": 5.04, "HSE06": 4.32}, "Hill_bulk_and_shear_moduli_GPa": {"r²SCAN+rVV10": [203, 104]}, "gap_eV": {"r²SCAN+rVV10": 4.39, "r²SCAN": 4.43, "PBEsol": 3.83, "LDA": 3.75, "HSE06": 5.41}, "lattice_constants_A": {"r²SCAN+rVV10": [5.269, 5.096, 5.176], "r²SCAN": [5.297, 5.118, 5.176], "PBEsol": [5.275, 5.101, 5.171], "LDA": [5.222, 5.054, 5.135], "HSE06": [5.302, 5.13, 5.171]}, "what_explains_them_in_r²SCAN+rVV10": {"angles_deg": [90.0, 90.0, 99.4], "volume_per_cation_site_A3": 34.28, "density_g_per_cm3": 10.17, "by_element": {"Hf": {"coordination": 6.7, "bond_A": 2.126, "bader_charge_e": 2.71, "mean_born_charge_e": 5.12, "shift_against_O_pm_per_MV_per_cm": 0.49}, "O": {"coordination": 3.4, "bond_A": 2.127, "bader_charge_e": -1.36, "mean_born_charge_e": -2.58}, "H": {"coordination": 2.9, "bond_A": 2.13, "bader_charge_e": -0.63, "mean_born_charge_e": -0.91, "shift_against_O_pm_per_MV_per_cm": -0.11}, "N": {"coordination": 4.0, "bond_A": 2.134, "bader_charge_e": -1.77, "mean_born_charge_e": -3.19, "shift_against_O_pm_per_MV_per_cm": 0.06}}, "vacancies'_and_guest_anions'_sites": [{"what": "H", "bonded_sites": ["Hf", "Hf", "Hf"]}, {"what": "N", "bonded_sites": ["Hf", "Hf", "Hf", "Hf"]}], "effective_polar_frequency_per_cm": 353, "ions'_part_of_the_permittivity_33": {"linear": 13.3, "between fields of ±1 MV/cm": 13.3}}}}, "changes": {"from": "HfO2, stress-free", "the polar phase's mean static permittivity": {"r²SCAN+rVV10": 0.0, "r²SCAN": 0.0, "PBEsol": -0.1, "LDA": 0.0, "HSE06": -0.1, "methods_agree_on_the_sign": "too close to tell"}, "the polar phase's e33, in C/m²": {"r²SCAN+rVV10": 0.19, "r²SCAN": 0.19, "PBEsol": 0.18, "LDA": 0.17, "HSE06": 0.19, "methods_agree_on_the_sign": "yes"}, "the polar phase's d33 with its plane clamped, in pm/V": {"r²SCAN+rVV10": 0.48, "r²SCAN": 0.49, "PBEsol": 0.47, "LDA": 0.46, "HSE06": 0.47, "methods_agree_on_the_sign": "yes"}, "the tetragonal phase's mean static permittivity": {"r²SCAN+rVV10": -1.5, "r²SCAN": -7.4, "PBEsol": -1.7, "LDA": -1.0, "HSE06": 8.7, "methods_agree_on_the_sign": "no"}, "the monoclinic phase's mean static permittivity": {"r²SCAN+rVV10": -0.1, "r²SCAN": 0.0, "PBEsol": 0.0, "LDA": -0.1, "HSE06": -0.1, "methods_agree_on_the_sign": "too close to tell"}}, "r²SCAN+rVV10_structure_of_the_polar_phase": {"cell_A": [[10.456, 0.0, 0.0], [0.0, 10.034, 0.0], [0.0, 0.0, 10.1]], "fractional_positions": {"Hf": "0.9843 0.9914 0.0001; 0.9824 0.9913 0.5018; 0.0165 0.7587 0.7507; 0.0168 0.7593 0.2509; 0.9830 0.4918 0.0003; 0.9837 0.4918 0.4996; 0.0171 0.2567 0.7512; 0.0162 0.2592 0.2500; 0.7627 0.9857 0.7539; 0.7670 0.9919 0.2528; 0.7332 0.7665 0.0055; 0.7336 0.7583 0.4998; 0.7700 0.4831 0.7481; 0.7656 0.4918 0.2481; 0.7334 0.2568 0.0000; 0.7334 0.2567 0.4984; 0.4881 0.9869 0.9950; 0.4835 0.9926 0.4987; 0.5117 0.7642 0.7479; 0.5155 0.7592 0.2504; 0.4847 0.4922 0.0006; 0.4845 0.4912 0.5001; 0.5170 0.2588 0.7498; 0.5157 0.2586 0.2484; 0.2649 0.9930 0.7495; 0.2670 0.9927 0.2480; 0.2336 0.7592 0.0003; 0.2330 0.7594 0.4993; 0.2675 0.4913 0.7504; 0.2664 0.4914 0.2501; 0.2345 0.2588 0.0009; 0.2335 0.2595 0.4997", "O": "0.8708 0.8496 0.8767; 0.8812 0.8537 0.6268; 0.8677 0.8548 0.3762; 0.8825 0.8559 0.1270; 0.9290 0.5892 0.8181; 0.8163 0.5892 0.5716; 0.9335 0.5896 0.3188; 0.8149 0.5877 0.0656; 0.8690 0.3517 0.8745; 0.8827 0.3543 0.6255; 0.8666 0.3557 0.3749; 0.8830 0.3545 0.1245; 0.9334 0.0871 0.8193; 0.8145 0.0881 0.5670; 0.9345 0.0899 0.3198; 0.8160 0.0884 0.0695; 0.6320 0.8956 0.6208; 0.6168 0.8946 0.3752; 0.6329 0.8966 0.1299; 0.5694 0.6582 0.5732; 0.6840 0.6607 0.3193; 0.5689 0.6591 0.0708; 0.6205 0.3996 0.8735; 0.6338 0.3936 0.6236; 0.6163 0.3953 0.3735; 0.6330 0.3934 0.1240; 0.6842 0.1619 0.8175; 0.5644 0.1619 0.5674; 0.6836 0.1613 0.3177; 0.5655 0.1604 0.0663; 0.3625 0.8562 0.8728; 0.3818 0.8570 0.6237; 0.3666 0.8552 0.3738; 0.3840 0.8539 0.1229; 0.4383 0.5910 0.8209; 0.3174 0.5912 0.5703; 0.4338 0.5898 0.3203; 0.3167 0.5897 0.0691; 0.3687 0.3553 0.8751; 0.3833 0.3557 0.6249; 0.3668 0.3551 0.3749; 0.3828 0.3557 0.1250; 0.4339 0.0894 0.8156; 0.3146 0.0897 0.5672; 0.4345 0.0893 0.3178; 0.3155 0.0892 0.0677; 0.1170 0.8956 0.8749; 0.1318 0.8949 0.6253; 0.1168 0.8960 0.3752; 0.1328 0.8949 0.1251; 0.1832 0.6596 0.8192; 0.0657 0.6610 0.5681; 0.1839 0.6609 0.3189; 0.0655 0.6612 0.0689; 0.1173 0.3959 0.8749; 0.1332 0.3958 0.6254; 0.1168 0.3957 0.3751; 0.1329 0.3956 0.1253; 0.1841 0.1618 0.8193; 0.0656 0.1612 0.5693; 0.1844 0.1618 0.3178; 0.0657 0.1612 0.0686", "N": "0.6198 0.8829 0.8739", "H": "0.6857 0.6529 0.8195"}}, "notes_on_the_results": {"doubts": ["The methods disagree widely on the tetragonal phase's mean static permittivity: from 55.2 to 114.7."]}, "run_times": ["one phase's search with PET-MAD, and its r²SCAN+rVV10 relaxations in our DFT code, 6 runs (96 atoms): 769 to 8,288 s each on 8 vCPUs (AMD EPYC, Intel Xeon).", "r²SCAN+rVV10 relaxations and responses to fields and strains, for 3 phases, in our DFT code (96 atoms): 4,891 s on 16 vCPUs (Intel Xeon 6975P-C).", "the phases relaxed again in r²SCAN, in our DFT code, with steps from PET-MAD (96 atoms): 215 s on 8 vCPUs (Intel Xeon).", "r²SCAN relaxations and responses to fields and strains, for 3 phases, in our DFT code (96 atoms): 2,742 s on 16 vCPUs (Intel Xeon).", "the phases relaxed again in PBEsol, in our DFT code, with steps from PET-MAD (96 atoms): 411 s on 8 vCPUs (Intel Xeon).", "PBEsol relaxations and responses to fields and strains, for 3 phases, in our DFT code (96 atoms): 2,720 s on 16 vCPUs (Intel Xeon).", "the phases relaxed again in LDA, in our DFT code, with steps from PET-MAD (96 atoms): 167 s on 8 vCPUs (Intel Xeon).", "LDA relaxations and responses to fields and strains, for 3 phases, in our DFT code (96 atoms): 1,148 s on 16 vCPUs (AMD EPYC).", "HSE06 relaxations and responses to fields and strains, for 3 phases, in our DFT code (96 atoms): 561 s on one H100."]}